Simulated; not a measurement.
{"formula": "SrPdZn2Ge", "space_group": "Imm2", "property": "optical response and colour of a metal", "method": {"name": "r²SCAN", "program": "dft", "known_error": "In our tests on 21 metals, its reflectance near 633 nm missed the measured one by 4 percentage points in the median, but by 19 to 28 in copper, TiN and AuAl₂, and in an earlier test by 38 in VN."}, "notes": ["The spectrum is that of independent particles, without local fields or spin–orbit coupling. The free electrons' damping isn't calculated, but taken as 0.1 eV. The transitions between bands are smeared by 0.1 eV, and their lifetimes, which would smooth peaks and dips, are left out.", "A reflectance is a flat surface's at normal incidence, and the colour is that of its mirror reflection in daylight. They and ε are means over polarisations. The film is free-standing and has that mean ε, and the sunlight is AM1.5G. The sphere is far smaller than the wavelength, and a value for a range is a mean over photon energy. The dip is the lowest clear local minimum from 390 to 750 nm, and its place is only rough.", "The lowest plasmon is taken as the first energy at which ε₁ rises through zero with an ε₂ under 2, or under 5 if that zero is sharp. The strongest peak of energy loss can lie far higher. Over 8 eV ε₁ often grazes zero, so the plasmon can be many eV wide, and another zero could have counted. Its energy hasn't been tested against measurement."], "values": {"unscreened_plasma_energy_of_free_electrons_eV": 4.9, "least_unscreened_plasma_energy_over_polarisations_eV": 4.43, "polarisation_of_plasmon_and_onset": "along c", "lowest_plasmon_eV": 12.81, "interband_onset_eV": null, "reflectance_percent": {"450 nm": 57, "550 nm": 58, "633 nm": 56, "650 nm": 56}, "permittivity_at_633_nm": {"ε1": -2.4, "ε2": 17}, "dip_in_reflectance": {"wavelength_nm": 660, "reflectance_percent": 55}, "interband_ε2": {"0.5 eV": 16, "0.75 eV": 25, "1 eV": 24, "1.25 eV": 20, "1.5 eV": 24, "2 eV": 16, "3 eV": 8.1, "5 eV": 6.3}, "plasmonic_quality_−ε1/ε2_at_633_nm": 0.15, "colour_CIELAB": {"L*": 81, "a*": -2, "b*": 1, "C*": 3}, "sunlight_absorbed_by_an_opaque_piece_percent": 41, "daylight_through_a_10_nm_film_percent": 26, "width_of_hyperbolic_range_eV": 0.0, "absorption_of_a_small_sphere_in_water_um2_per_um3": {"400 to 700 nm": 22, "700 to 1350 nm": 6.0}, "mean_interband_ε2_from_800_to_2500_nm": 22}, "structure": {"cell": {"a": 4.378, "b": 4.478, "c": 10.152}, "sites": [["Sr", "2a", 0, 0, 0], ["Pd", "2b", 0, 0.5, 0.2596], ["Zn", "2a", 0, 0, 0.6273], ["Zn", "2b", 0, 0.5, 0.7498], ["Ge", "2a", 0, 0, 0.3744]], "relaxed_in": "r²SCAN", "starting_structure": "a calculated one from the Alexandria database"}, "ground_state": {"method": "r²SCAN", "program": "dft", "energy_above_hull_meV_per_atom": 114, "magnetic_order": "none"}, "notes_on_the_results": {"notes": ["The free electrons' plasma energy is 4.90 eV (4.4 along a, 4.9 along b and 5.3 along c). The plasmon is given for light polarised along c, where the crystal conducts best. That polarisation's ε₁ first rises through zero at 3.30 eV, but with an ε₂ of 5.4 that is too damped to count as a plasmon. The lowest zero that is sharp, or has little loss, is the plasmon at 12.81 eV.", "Up to 8 eV, the mean ε₂ of the transitions between bands has local peaks of 27 at 0.9 eV and 26 at 1.4 eV. For light polarised along c, the ε₂ of the transitions between bands is already over 1 at 0.3 eV, the lowest energy that is looked at, so no onset is given. A clear window, in which it stays under 1 just above the plasmon, is looked for only where the plasmon lies under 5 eV.", "At 633 nm, by axis, ε is 7.5 + 16i along a, −5.7 + 19i along b and −9.0 + 15i along c. Depending on the polarisation, it reflects 45% along a, 59% along b and 64% along c, a contrast of 19 points.", "The absorption of a small sphere of it in water has no strong, clear peak between 0.5 and 5 eV, but rises to 80 μm² per μm³ by 5 eV. The sphere's plasmon needs ε₁ near −3.5 and a small ε₂.", "From 3.31 eV to 3.93 eV, ε₁ is negative for one polarisation and positive for another, and that is the widest of several such stretches. But to count as hyperbolic it has to be larger in size than ε₂ in both, and no such range is 0.05 eV wide. Within that stretch it comes nearest at 3.68 eV, where ε is −2.8 + 6.4i along a, 0.11 + 7.2i along b and 1.9 + 6.8i along c."]}, "run_times": {"this_property": ["r²SCAN single point with independent-particle optics (5 atoms, 600 k-points, 74 bands, k·p interpolation between the k-points): 40 s on 4 vCPUs (AMD EPYC)."]}}